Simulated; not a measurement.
{"formula": "HfSi2", "space_group": "Cmcm", "property": "core-level shift in X-ray photoemission", "of": {"line": "Si 2p", "reference": "silicon, in space group 227"}, "method": {"name": "r²SCAN without spin–orbit coupling, with a core electron lifted to the Fermi level on one atom in a supercell of 54 atoms, and the valence electrons relaxed (ΔSCF). Our own script subtracts the reference crystal's result", "program": "VASP 6.6.1, with our DFT code and pydefect 0.10.1 for a charged supercell's images", "known_error": "In our tests on 43 lines of metals it missed the measured shifts by 0.3 eV on average, and Pd's and Pt's in intermetallics were about 0.6 too high."}, "notes": ["The reference is counted from its valence band's top, so the shift is higher than it would be from its Fermi level, by up to its gap. The reference's hole is corrected for its periodic images, and that is subtracted with it.", "The sites of Si are numbered as the structure lists them, and a value without a site is the mean over its atoms.", "A positive shift is a higher binding energy than the reference's. The initial-state part is from the level's depth in the ground state, and the screening part is positive where the hole is screened less well than in the reference. Satellites, vibrations and surfaces are left out.", "The level's depth is from the crystal's own cell, and the screening part from two runs of the supercell with the same settings, with the hole and without. There the hole's atom is a species of its own, and the others may have softer PAW files.", "The reference was calculated at its measured structure."], "values": {"binding_energy_from_the_fermi_level_eV": 99.23, "binding_energy_shift_eV": 0.44, "initial_state_part_eV": 0.8, "screening_part_eV": -0.37, "binding_energy_from_the_fermi_level_by_site_eV": {"Si1": 99.23, "Si2": 99.22}, "binding_energy_shift_by_site_eV": {"Si1": 0.44, "Si2": 0.43}, "initial_state_part_by_site_eV": {"Si1": 0.75, "Si2": 0.86}, "screening_part_by_site_eV": {"Si1": -0.3, "Si2": -0.43}, "counted_from": "the Fermi level", "reference_counted_from": "the valence band's top"}, "structure": {"cell": {"a": 3.655, "b": 14.587, "c": 3.642}, "sites": [["Hf", "4c", 0, 0.1058, 0.25], ["Si", "4c", 0, 0.4468, 0.25], ["Si", "4c", 0, 0.7498, 0.25]], "relaxed_in": "r²SCAN", "starting_structure": "a measured one from the Crystallography Open Database"}, "ground_state": {"method": "r²SCAN", "program": "our DFT code", "energy_above_hull_meV_per_atom": 10, "magnetic_order": "none"}, "run_times": {"this_property": ["Our DFT code, r²SCAN DFPT permittivity and Born charges with their ground state (2 atoms, 9×9×9 k-mesh, 9×9×9 k-mesh for the density and further k-points of its own for the field's response): 3 s on 4 vCPUs (AMD EPYC).", "pydefect, image-charge correction: 2 s on 4 vCPUs (AMD EPYC).", "Its runs, timed or not, include those on its reference."]}}